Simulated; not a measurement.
{"formula": "Zn(C2NF3)2(AsF6)2", "space_group": "P2_1/c", "property": "band gap under pressure", "method": {"name": "r²SCAN+rVV10, from cells of slightly less and more volume with the shape and atoms relaxed, at 0 K", "program": "dft", "known_error": "In our tests of r²SCAN on nine mostly stiff crystals without moments, the gap's dE/d ln V was on average 1.0 eV from the measured one and its dE/dP 7 meV per GPa, though a soft crystal's error per GPa can be many times that."}, "notes": ["Its molecules, chains or layers are only weakly bound to one another, so the modulus, and any slope per GPa, is rough.", "The remaining notes are on the crystal's structure and ground state.", "The gap of a halide in r²SCAN+rVV10 is typically 25 to 35% too narrow, by our tests."], "caution": "Some of these results are doubtful; see the notes after them.", "values": {"gap_slope_with_pressure_meV_per_GPa": -20.1, "gap_slope_with_log_volume_eV": 0.3, "least_direct_gap_slope_with_log_volume_eV": 0.33, "hydrostatic_bulk_modulus_GPa": 15.1}, "structure": {"cell": {"a": 10.945, "b": 6.428, "c": 10.304, "beta": 103.04}, "sites": [["Zn", "2a", 0, 0, 0], ["C", "4e", 0.2604, 0.2073, 0.0823], ["C", "4e", 0.3954, 0.2395, 0.6378], ["As", "4e", 0.1912, 0.7544, 0.2989], ["N", "4e", 0.1594, 0.1581, 0.0385], ["F", "4e", 0.0546, 0.688, 0.3583], ["F", "4e", 0.0869, 0.7227, 0.6384], ["F", "4e", 0.1628, 0.4887, 0.8278], ["F", "4e", 0.2065, 0.4951, 0.263], ["F", "4e", 0.2823, 0.7233, 0.4562], ["F", "4e", 0.3165, 0.6786, 0.7326], ["F", "4e", 0.4189, 0.0513, 0.5976], ["F", "4e", 0.4193, 0.2461, 0.7695], ["F", "4e", 0.4655, 0.1217, 0.093]], "relaxed_in": "r²SCAN+rVV10", "starting_structure": "a calculated one from the Materials Cloud three-dimensional crystals database, as copied in the data set Massive Atomic Diversity"}, "ground_state": {"method": "r²SCAN+rVV10", "program": "dft", "energy_above_hull_meV_per_atom": 150, "band_gap_eV": 6.45, "magnetic_order": "none"}, "notes_on_the_results": {"notes": ["With 2% less and more volume (steps of 0.02 in ln V), and the shape and atoms relaxed, the pressure changes by +0.32 and −0.28 GPa, which is a bulk modulus of 15.1 GPa. Each 1% of volume changes a by 0.28%, b by 0.88% and c by −0.05%, and the angles too.", "The r²SCAN+rVV10 gap changes by −7 meV when squeezed and by +5 meV when stretched, so dE/d ln V is 0.30 eV and dE/dP is −20.1 meV per GPa.", "The least direct gap changes by −7 meV when squeezed and by +6 meV when stretched, so its dE/d ln V is 0.33 eV and its dE/dP is −21.8 meV per GPa.", "A slope of under 1 eV in the volume is within the method's error, so even its sign is unsure."]}, "run_times": {"this_property": ["r²SCAN+rVV10 relaxation in a fixed cell, 9 runs (54 atoms, 54 k-points): from 25 s (1 step) to 77 s (7 steps) on 16 vCPUs (AMD EPYC), summing to 7.8 min.", "r²SCAN+rVV10 single point with band energies, 3 runs (54 atoms, 18 k-points): from 15 s (bands at 26 k-points) to 20 s (bands at 27 k-points) on 16 vCPUs (AMD EPYC), summing to 54 s.", "Together these used 2.3 vCPU-hours."]}}